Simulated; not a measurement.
{"formula": "HfTiN", "space_group": "Cmmm", "property": "surface energy and work function", "of": {"face": "(0 1 0)", "terminations": ["Ti2N2, with Hf at 1.57 Å beneath it as cut", "Hf, with Hf at 0.63 Å beneath it as cut"]}, "method": {"name": "r²SCAN on a slab", "program": "dft", "known_error": "In our r²SCAN tests, work functions were 0.2 eV too low on average and up to 0.7 (37 faces of 16 crystals), and five elements' mean surface energies within 21% of measurement; compounds' are untested."}, "notes": ["The surface stress is rough: in our test on one face of a metal, it went from 0.8 to 1.9 N/m with the mesh and the thickness.", "The cut breaks 36.3 Hf–Ti (3.04 to 3.06 Å), 13.6 Hf–N (2.19 to 2.22 Å) and 4.5 Hf–Hf (3.13 Å) bonds per nm², for the two new faces together.", "The slab's two sides differ, so its energy and stress are their means, and any pair of numbers is in the order of the terminations.", "The slab is bare and stoichiometric. A learned potential (PET-OMat) chose its cut and starting positions, from which r²SCAN relaxed it, with its middle held. A reconstruction may have been missed, and no other thickness was tried.", "The values leave out spin–orbit coupling."], "structure": {"cell": {"a": 7.005, "b": 7.522, "c": 3.144}, "sites": [["Hf", "4i", 0, 0.2916, 0], ["Ti", "4h", 0.1986, 0, 0.5], ["N", "2a", 0, 0, 0], ["N", "2c", 0.5, 0, 0.5]], "relaxed_in": "r²SCAN", "starting_structure": "a calculated one from the Open Quantum Materials Database", "slab": {"atoms": 24, "thickness_A": 15.0, "surface_cell": {"a": 3.14, "b": 7.0, "gamma": 90.0}}}, "values": {"mean_surface_energy_J_per_m2": 2.39, "work_function_eV": [2.95, 3.6], "mean_tensile_surface_stress_averaged_over_directions_N_per_m": 3.0, "outer_atoms_move_out_from_slab_middle_A": [{"Ti": -0.08, "N": {"least": -0.12, "greatest": 0.16}}, {"Hf": -0.16}]}, "ground_state": {"method": "r²SCAN", "program": "dft", "energy_above_hull_meV_per_atom": 19, "magnetic_order": "none"}, "notes_on_the_results": {"notes": ["Another cut of this face gives 2.53 J/m², as the mean of its two sides.", "Another cut of this face gives 2.8 J/m²."]}, "run_times": {"this_property": ["The learned potential PET-OMat, first guess at the structure, which DFT may not use (6 atoms): 15 s on 4 vCPUs (AMD EPYC).", "The learned potential PET-OMat, screening and relaxations of candidate slabs, 3 runs (at most 112 atoms): from 31 s (1 face) to 2.6 min (13 faces) on 16 vCPUs (AMD EPYC), summing to 3.8 min.", "r²SCAN relaxation in a fixed cell, 6 runs (cell with vacuum): from 23 s (24 atoms, 60 k-points, 5 steps) to 2.4 min (36 atoms, 48 k-points, 7 steps) on 16 vCPUs, summing to 7.9 min.", "r²SCAN relaxation in a fixed cell (48 atoms, 36 k-points, cell with vacuum, 6 steps): 7 s on one H100 GPU.", "r²SCAN single point, 3 runs: from 40 s (6 atoms, 2,736 k-points) to 4.0 min (24 atoms, 144 k-points, cell with vacuum) on 4 vCPUs, summing to 5.8 min.", "r²SCAN single point, 9 runs: from 16 s (6 atoms, 2,592 k-points) to 2.5 min (36 atoms, 108 k-points, cell with vacuum) on 16 vCPUs, summing to 10 min.", "r²SCAN single point (48 atoms, 72 k-points, cell with vacuum): 6 s on one H100 GPU.", "Together these used 6.2 vCPU-hours and 13 s of an H100.", "These runs were for 7 cuts of its faces together."]}}